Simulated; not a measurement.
{"formula": "ThZr2F12", "space_group": "C2/m", "property": "elastic stiffness", "method": {"name": "r²SCAN, from the stresses under strains of about 1% with the atoms relaxed, at 0 K", "program": "dft", "known_error": "In our tests of r²SCAN on semiconductors and insulators without moments, the bulk modulus was typically 6% from the measured one (167 crystals), and the shear modulus 4%, mostly too high (57)."}, "notes": ["The constants are the independent ones, in Voigt's notation, with x along a and y in the plane of a and b.", "The first three moduli are a polycrystal's, as Hill's means of Reuss's and Voigt's bounds, and they give the sound speeds and the Debye temperature. The hydrostatic bulk modulus is a single crystal's, in the limit of zero pressure. The minimum conductivity is Cahill's estimate of what vibrations alone would carry in the same solid fully disordered, at high temperature, and isn't the crystal's.", "An elastically stable crystal can still have unstable vibrations.", "The values leave out spin–orbit coupling.", "The remaining notes are on the crystal's structure and ground state.", "The gap of a halide in r²SCAN is typically 25 to 35% too narrow, by our tests."], "values": {"bulk_modulus_GPa": 107, "shear_modulus_GPa": 53.7, "young_modulus_GPa": 138, "poisson_ratio": 0.29, "elastically_stable": true, "elastic_constants_GPa": {"C11": 190, "C12": 88.6, "C13": 56.0, "C22": 150, "C23": 72.1, "C33": 194, "C44": 55.9, "C55": 51.7, "C66": 63.5, "C15": -0.7, "C25": 3.7, "C35": -13.8, "C46": -7.1}, "density_g_per_cm3": 5.18, "hydrostatic_bulk_modulus_GPa": 107, "bulk_modulus_bounds_GPa": [107, 108], "shear_modulus_bounds_GPa": [51.9, 55.4], "universal_anisotropy_index": 0.34, "bulk_over_shear_modulus": 2.0, "young_moduli_along_x_y_z_GPa": [137, 95.9, 154], "linear_compressibilities_along_x_y_z_per_TPa": [2.68, 3.58, 3.09], "longitudinal_sound_speed_km_per_s": 5.88, "transverse_sound_speed_km_per_s": 3.22, "mean_sound_speed_km_per_s": 3.59, "debye_temperature_K": 446, "minimum_lattice_thermal_conductivity_W_per_m_K": 1.2}, "structure": {"cell": {"a": 12.583, "b": 10.548, "c": 7.878, "beta": 127.99}, "sites": [["Th", "4g", 0, 0.2216, 0], ["Zr", "4i", 0.189, 0, 0.5706], ["Zr", "4i", 0.3514, 0, 0.2266], ["F", "2a", 0, 0, 0], ["F", "2c", 0, 0, 0.5], ["F", "4h", 0, 0.3882, 0.5], ["F", "4i", 0.2226, 0, 0.8606], ["F", "4i", 0.2881, 0, 0.4286], ["F", "8j", 0.0668, 0.3734, 0.8659], ["F", "8j", 0.08, 0.139, 0.3365], ["F", "8j", 0.1834, 0.3515, 0.2802], ["F", "8j", 0.212, 0.1441, 0.1123]], "relaxed_in": "r²SCAN", "starting_structure": "a measured one from the Crystallography Open Database"}, "ground_state": {"method": "r²SCAN", "program": "dft", "energy_above_hull_meV_per_atom": 1, "magnetic_order": "none"}, "run_times": {"this_property": ["r²SCAN relaxation in a fixed cell for the elastic constants, 9 runs (30 atoms, 45 k-points): from 18 s (4 steps) to 31 s (5 steps) on 16 vCPUs (AMD EPYC), summing to 3.5 min."]}}